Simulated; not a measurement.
{"material": "amorphous Al₄₄Hf₃₇Mg₁₉ oxide", "family": "amorphous high-κ oxides", "design": {"base": "Al", "second": "Mg", "second_percent": 19, "third": "Hf", "third_percent": 37, "fourth": null, "fourth_percent": 0, "nitrogen": 0}, "nominal_atomic_percent": {"Al": 16.99, "Hf": 14.29, "Mg": 7.34, "O": 61.39}, "method": "One cell of this glass, which learned potentials quenched from the melt and DFT then relaxed. One cell's values scatter about the glass's. Springs kept the hot anions from pairing. So fast a quench leaves more disorder than a real glass has, and the composition may really crystallise or unmix. VASP then calculated the cells in r²SCAN+rVV10 at one k-point, without spin. A cell counts as relaxed if no force is over 0.15 eV/Å. A learned potential proposes how the ions follow a strain or a field, and directions in which it slides are pinned. That can leave one cell's modulus a fifth too high. The moduli are Voigt's averages, an upper bound. Neighbours are counted within 1.32 times the cation's usual distance to its three nearest anions, and their means are over the cations. The mean bond length averages each kind of bond's median. The formation energy is from the elements' crystals and molecules, whose runs had their own cutoff and k-meshes, with no correction. The electrons' responses are plain r²SCAN's. The spectrum is of independent electrons on a finer mesh, with the empty bands raised by HSE06's shift. Tauc's line is fitted where α is 30,000 to 200,000 per cm, and no gap is given where it ends well below the cells' lowest transitions. The index is at 633 nm, from ε∞ in a finite field, with that spectrum's dispersion.", "check_against_measurements": {"summary": "Against measurements on dense films and bulk glasses of oxides and oxynitrides, this method's mean error, and its root-mean-square error in a change, were: density 1% low and 5% (45 cases); Young's modulus 18% low and 21% (29 cases); index 1% high and 3% (34 cases); dielectric constant κ 3% low and 37% (76 cases); Tauc gap 13% low and 23% (31 cases, and 1 with no value). Over amorphous materials of all sorts, they were 1% high and 2% for 50 bond lengths, and 1% high and 13% for 53 coordination numbers. No formation energy or thermal conductivity was compared.", "properties": {"density": {"bar": "met", "least_change_taken_as_resolved": "12%"}, "Young's modulus": {"bar": "missed, with an error in a change of 21% (23% among films), against a bar of 11% and 64% for predicting no change", "least_change_taken_as_resolved": "26%"}, "refractive index": {"bar": "missed, with an error in a change of 4.1% among films, against a bar of 3.5% and 19% for predicting no change", "least_change_taken_as_resolved": "7%"}, "dielectric constant κ": {"bar": "missed, with an error in a change of 37% (45% among films), against a bar of 15% and 90% for predicting no change", "least_change_taken_as_resolved": "57%"}, "Tauc gap": {"bar": "missed, with an error in a change of 23%, against a bar of 9% and 39% for predicting no change", "least_change_taken_as_resolved": "26%"}, "mean bond length": {"bar": "missed, with an error in a change of 2.7% among films, against a bar of 2% and 22% for predicting no change", "least_change_taken_as_resolved": "4%"}, "mean coordination number": {"bar": "missed, with an error in a change of 13% (15% among films), against a bar of 10% and 69% for predicting no change", "least_change_taken_as_resolved": "17%"}}}, "atoms_in_the_cell": {"Al": 18, "Hf": 15, "Mg": 7, "O": 64}, "density_g_per_cm3": 6.157, "youngs_modulus_gpa": 159.621, "mean_coordination": 5.375, "mean_bond_length_angstrom": 1.989, "formation_energy_ev_per_atom": -3.402, "static_dielectric_constant": 13.797, "refractive_index": 1.877, "tauc_gap_ev": 5.666, "bulk_modulus_gpa": 131.654, "shear_modulus_gpa": 61.491, "electronic_dielectric_constant": 3.444, "hse06_gap_between_levels_at_gamma_ev": 5.18, "failures": [], "structure_from_the_learned_potential": {"cubic_cell_side_angstrom": 10.569, "positions_angstrom": {"Al": [[7.493, 1.804, 4.672], [10.164, 8.4, 1.075], [2.416, 8.011, 7.603], [6.965, 4.59, 9.245], [7.61, 8.657, 5.425], [3.446, 3.786, 2.493], [4.845, 7.482, 8.772], [0.16, 9.431, 8.855], [9.129, 3.468, 6.633], [5.016, 9.704, 6.446], [9.856, 9.956, 3.841], [8.005, 7.922, 9.371], [7.983, 5.884, 7.223], [3.455, 5.673, 5.81], [5.288, 0.588, 2.85], [6.013, 4.493, 5.935], [4.68, 5.822, 1.028], [1.075, 1.683, 7.667]], "Hf": [[7.395, 8.036, 1.977], [1.939, 0.913, 2.013], [0.793, 5.058, 8.04], [6.736, 1.915, 7.785], [1.379, 3.308, 4.883], [8.918, 5.126, 3.911], [4.081, 9.016, 1.203], [1.679, 6.415, 2.927], [4.189, 1.884, 5.646], [9.565, 2.266, 2.426], [6.753, 0.383, 0.311], [3.394, 0.086, 9.062], [2.742, 9.013, 4.513], [9.19, 5.341, 0.549], [4.281, 4.489, 8.472]], "Mg": [[6.61, 3.378, 1.808], [5.228, 7.148, 3.933], [9.639, 0.938, 10.135], [1.6, 3.128, 10.45], [2.028, 6.466, 10.384], [10.197, 7.481, 5.922], [8.742, 10.386, 7.168]], "O": [[2.607, 10.303, 0.439], [2.814, 2.6, 1.359], [5.039, 4.439, 2.063], [5.958, 9.735, 2.0], [3.564, 10.556, 5.629], [1.831, 4.938, 6.224], [8.887, 7.342, 0.387], [2.069, 4.522, 3.43], [1.265, 6.981, 8.569], [6.817, 9.866, 6.438], [3.636, 10.548, 2.837], [3.723, 7.681, 10.217], [9.318, 9.319, 5.388], [4.879, 0.909, 7.561], [9.875, 4.298, 2.203], [4.121, 3.898, 6.579], [5.289, 5.636, 9.899], [8.384, 1.42, 1.014], [8.153, 6.012, 9.066], [10.467, 6.433, 4.096], [7.71, 0.73, 9.033], [6.218, 5.254, 7.554], [2.516, 4.543, 9.289], [0.685, 7.042, 1.215], [6.459, 7.926, 8.6], [5.745, 1.673, 1.577], [5.057, 5.536, 4.953], [5.911, 0.954, 4.391], [2.064, 1.946, 6.204], [8.008, 3.537, 8.095], [1.554, 8.327, 6.076], [4.089, 8.922, 7.823], [0.129, 4.638, 10.008], [8.141, 7.207, 6.148], [9.986, 3.604, 4.977], [7.8, 3.15, 3.407], [7.598, 4.191, 0.301], [7.798, 4.692, 5.657], [4.659, 8.514, 5.152], [0.812, 2.013, 3.373], [9.258, 8.672, 8.285], [9.265, 8.926, 2.496], [10.459, 9.686, 10.554], [5.381, 7.25, 1.818], [8.853, 0.857, 3.764], [6.151, 2.73, 5.881], [0.366, 1.775, 0.829], [7.502, 9.13, 0.168], [8.368, 1.737, 6.312], [2.266, 1.76, 8.968], [1.848, 9.488, 8.474], [10.39, 0.526, 8.192], [2.822, 8.157, 2.534], [6.986, 8.148, 3.904], [2.935, 5.581, 1.358], [3.563, 2.685, 3.978], [0.113, 3.125, 7.533], [5.676, 3.134, 9.074], [9.744, 5.484, 7.012], [7.976, 6.062, 2.399], [4.978, 10.253, 10.179], [3.736, 6.468, 7.539], [2.883, 6.818, 4.525], [1.035, 9.976, 3.51]]}}, "structure_relaxed_by_dft": {"cubic_cell_side_angstrom": 10.553, "positions_angstrom": {"Al": [[7.482, 1.805, 4.661], [10.157, 8.395, 1.08], [2.408, 8.008, 7.593], [6.964, 4.558, 9.244], [7.593, 8.649, 5.42], [3.444, 3.781, 2.49], [4.839, 7.461, 8.751], [0.155, 9.416, 8.844], [9.115, 3.478, 6.622], [5.007, 9.682, 6.443], [9.835, 9.947, 3.838], [7.986, 7.91, 9.356], [7.954, 5.884, 7.221], [3.445, 5.678, 5.801], [5.275, 0.593, 2.848], [5.988, 4.477, 5.929], [4.668, 5.818, 1.024], [1.074, 1.675, 7.649]], "Hf": [[7.386, 8.027, 1.968], [1.936, 0.905, 2.0], [0.794, 5.046, 8.026], [6.736, 1.896, 7.757], [1.373, 3.299, 4.873], [8.889, 5.142, 3.924], [4.083, 9.004, 1.196], [1.67, 6.4, 2.914], [4.184, 1.873, 5.635], [9.557, 2.281, 2.424], [6.742, 0.388, 0.312], [3.389, 0.091, 9.044], [2.742, 8.997, 4.502], [9.179, 5.347, 0.554], [4.29, 4.467, 8.463]], "Mg": [[6.597, 3.379, 1.815], [5.237, 7.134, 3.925], [9.614, 0.956, 10.111], [1.607, 3.128, 10.436], [2.027, 6.443, 10.358], [10.185, 7.472, 5.911], [8.733, 10.366, 7.16]], "O": [[2.599, 10.28, 0.43], [2.822, 2.592, 1.354], [5.036, 4.447, 2.076], [5.958, 9.732, 1.998], [3.56, 10.525, 5.616], [1.83, 4.93, 6.213], [8.88, 7.346, 0.385], [2.075, 4.512, 3.432], [1.26, 6.974, 8.553], [6.808, 9.86, 6.44], [3.631, 10.521, 2.829], [3.724, 7.655, 10.198], [9.302, 9.312, 5.388], [4.866, 0.909, 7.545], [9.862, 4.31, 2.219], [4.119, 3.883, 6.563], [5.291, 5.613, 9.892], [8.373, 1.41, 1.025], [8.138, 5.996, 9.069], [10.451, 6.439, 4.092], [7.711, 0.721, 9.02], [6.2, 5.232, 7.551], [2.518, 4.551, 9.27], [0.675, 7.018, 1.201], [6.456, 7.888, 8.55], [5.725, 1.679, 1.574], [5.044, 5.529, 4.945], [5.906, 0.942, 4.391], [2.063, 1.933, 6.192], [7.997, 3.527, 8.085], [1.547, 8.323, 6.065], [4.078, 8.909, 7.819], [0.131, 4.627, 9.999], [8.126, 7.179, 6.104], [9.967, 3.613, 4.964], [7.786, 3.154, 3.409], [7.601, 4.167, 0.315], [7.776, 4.673, 5.658], [4.657, 8.477, 5.162], [0.815, 2.013, 3.363], [9.244, 8.648, 8.268], [9.248, 8.922, 2.492], [10.43, 9.682, 10.538], [5.371, 7.246, 1.812], [8.844, 0.869, 3.762], [6.144, 2.718, 5.872], [0.365, 1.777, 0.825], [7.451, 9.096, 0.151], [8.363, 1.737, 6.299], [2.258, 1.768, 8.954], [1.839, 9.487, 8.455], [10.369, 0.523, 8.172], [2.806, 8.141, 2.514], [6.976, 8.156, 3.893], [2.923, 5.56, 1.352], [3.558, 2.667, 3.961], [0.114, 3.118, 7.517], [5.68, 3.107, 9.062], [9.717, 5.465, 7.008], [7.957, 6.058, 2.389], [4.969, 10.239, 10.164], [3.731, 6.459, 7.525], [2.867, 6.813, 4.51], [1.03, 9.966, 3.497]]}}, "run_times": ["melt and quench on the learned potential PET-MAD-S 1.6 (with VASP's single points, to correct its pressure), 6 runs (96 to 104 atoms): 7,247 to 7,843 s each on 4 vCPUs (AMD EPYC).", "r²SCAN+rVV10 relaxation in VASP, 6 runs (96 to 104 atoms): 336 to 429 s each on 16 vCPUs (AMD EPYC).", "r²SCAN response to a field in VASP, 4 runs (96 to 104 atoms): 905 to 1,572 s each on 16 vCPUs (AMD EPYC, Intel Xeon).", "r²SCAN+rVV10 force constants in VASP, 4 runs (96 to 104 atoms): 483 to 888 s each on 16 vCPUs (AMD EPYC, Intel Xeon).", "r²SCAN+rVV10 elastic constants in VASP, 6 runs (96 to 104 atoms): 642 to 934 s each on 16 vCPUs (AMD EPYC, Intel Xeon).", "HSE06 levels in VASP, 4 runs (96 to 104 atoms): 144 to 238 s each on 16 vCPUs (AMD EPYC, Intel Xeon).", "r²SCAN optical spectrum in VASP, 4 runs (96 to 104 atoms): 351 to 735 s each on 16 vCPUs (AMD EPYC, Intel Xeon)."]}